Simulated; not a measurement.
{"formula": "MgAl2O4", "space_group": "Fd-3m", "property": "point defect", "of": {"defect": "interstitial Mg"}, "method": {"name": "HSE06 supercell at one k-point, with the atoms relaxed from where r²SCAN left them after a search in PBEsol, and corrected for its size, with r²SCAN's changes of energy in a larger supercell of 182 atoms", "program": "VASP 6.6.1, with our DFT code for the band gap and the permittivities, and pydefect 0.10.1 for the correction", "known_error": "This sort of defect wasn't checked systematically, but donors' levels deeper than 0.1 eV were 0.3 eV from measured ones on average, and anion vacancies' 0.5 eV; those tests had no larger supercell and no relaxation in the hybrid."}, "notes": ["Only its likeliest places were calculated, so a lower one may have been missed. Only the nearest neighbours are listed, so longer bonds may be left out.", "The remaining notes are on the crystal's structure and ground state.", "The gap in r²SCAN is typically 20 to 30% too narrow, by our tests."], "caution": "Some of these results are doubtful; see the notes after them.", "values": {"host_band_gap_eV": 7.18, "stable_charges": null, "transition_levels": [{"charges": "+2/+1", "above_valence_band_eV": null, "below_conduction_band_eV": null}, {"charges": "+1/0", "above_valence_band_eV": null, "below_conduction_band_eV": null}]}, "structure": {"origin_choice": 2, "cell": {"a": 8.085}, "sites": [["Mg", "8a", 0.125, 0.125, 0.125], ["Al", "16d", 0.5, 0.5, 0.5], ["O", "32e", 0.2636, 0.2636, 0.2636]], "relaxed_in": "r²SCAN", "starting_structure": "a measured one from the Crystallography Open Database"}, "ground_state": {"method": "r²SCAN", "program": "our DFT code", "energy_above_hull_meV_per_atom": 0, "magnetic_order": "none"}, "notes_on_the_results": {"notes": ["Charges from +2 to −2 were calculated, in a supercell of 84 atoms whose images lie 9.9 Å apart. There, at one mean-value k-point, away from Γ, VASP relaxed 15 defect structures with PBEsol, and then, with r²SCAN, the best at each charge that the defect held. A relaxation stops, often at its first step in the second functional, once it is predicted to gain under 4 meV more in the first or 8 meV in the second, and that gain is counted. One that runs out of steps may have up to 50 meV left. The size correction (after Kumagai and Oba) uses a static permittivity of 7.9.", "VASP then relaxed the perfect cell and six of the defect's structures in HSE06, on the same lattice. The perfect cell's atoms hardly moved. The valence-band top is the perfect cell's highest level, moved by r²SCAN's step from its k-point to the true top, and the gap of 7.2 eV is HSE06's by our DFT code.", "With r²SCAN, VASP also relaxed the states that are stable or nearly so in a larger supercell, of 182 atoms whose images lie 12.8 Å apart, and corrected them likewise. That changed their energies by +0.13 eV at +2. HSE06 wasn't run in that cell, and its energies at those charges are given the same changes.", "As the Fermi level rises through the gap, the defect's charge seems to go from +2 to +1, then 0. (+2/+1) isn't settled: at a charge of +1, no state was found that holds its electron, but with a calculated band mass of 0.4 free-electron masses that would be bound too tightly for a hydrogen-like model. (+1/0) isn't settled: at a charge of +1, no state was found that holds its electron, but with a calculated band mass of 0.4 free-electron masses that would be bound too tightly for a hydrogen-like model. It isn't known whether the defect can turn negative.", "Counting from the valence-band top, the study from r²SCAN's energies, in the same gap, has (+2/+1) not settled; (+1/0) not settled. Not all of that study's levels are settled.", "At a charge of +2, it has 5 O at 1.89 to 2.15 Å, and one Mg atom has moved 1.4 Å away from it.", "At a charge of 0 it can rearrange, but the best such structure that was found misses being stable by 0.47 eV where it comes nearest: it has 4 O at 1.94 to 2.03 Å and 1 Al at 2.33 Å, and one Al atom has moved 0.8 Å away from it.", "The defect's own relaxation in HSE06 gained 0.01 eV at +2, 0.01 eV at +1, 0.01 eV at 0, 0.00 eV at −1 and 0.02 eV at −2.", "These further numbers aren't settled. Another state at a charge of +1 isn't counted, since some of the charge is in a band. If it is counted, then by HSE06's own states, at +2, +1, 0, −1 and −2, (+2/+1) lies 0.17 eV below the conduction-band bottom, (+1/−1) lies 0.03 eV below the conduction-band bottom and (+1/0) lies 0.30 eV inside the conduction band. The energy of so spread an electron depends on the cell. At its one k-point, the perfect crystal's lowest empty level lies 0.79 eV above the conduction-band bottom, and the electron gains up to 0.17 eV by exchange with itself.", "HSE06 often makes so wide a gap too narrow, by a few tenths of an eV or, in the widest, by over 2 eV, so levels may lie further from one edge or both than is given, and one just inside the true gap may be missed."]}, "run_times": {"this_property": ["Our DFT code, r²SCAN single point (14 atoms, 4×4×4 k-mesh): 5 s on 4 vCPUs (AMD EPYC).", "Our DFT code, HSE06 single point with band energies (14 atoms, 4×4×4 k-mesh, bands at 1 k-point): 14 s on 16 vCPUs (AMD EPYC).", "Our DFT code, r²SCAN single point with band energies (14 atoms, 5×5×5 k-mesh, bands at 4 k-points): 4 s on 4 vCPUs (AMD EPYC).", "Our DFT code, r²SCAN DFPT Γ-point phonons, permittivity and Born charges with their ground state (14 atoms, 4×4×4 k-mesh, 4×4×4 k-mesh for the density and further k-points of its own for the field's response): 30 s on 4 vCPUs (AMD EPYC).", "pydefect, finite-size charge corrections, 23 runs: 2 to 4 s each on 4 vCPUs (AMD EPYC), summing to 53 s.", "Its runs, timed or not, include those on the perfect crystal, and the semilocal search for the defect's structures."]}}